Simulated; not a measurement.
{"material": "ScNiSi on F-terminated diamond(111)", "family": "contacts to diamond", "design": {"semiconductor": "diamond", "face": "(111)", "contact": "ScNiSi", "termination": "F"}, "name": "ScNiSi on F-terminated diamond(111)", "semiconductor": "diamond", "semiconductor_face": "(111)", "contact": "ScNiSi", "contact_structure": "relaxed from COD 1523283", "contact_space_group": "Pnma", "spin": "none, so any magnetic order is left out", "terminating_element": "F", "segregated_element": null, "method": "Periodic cells of alternating semiconductor and contact, each with two interfaces and its own orientation of the contact, which takes the strain. The learned potential PET-MAD chose each cell's endings and arrangement. Our DFT code then relaxed all but the semiconductor's middle in r²SCAN (PAW, 480 eV). A barrier joins r²SCAN's Fermi level to the bulk's HSE06 band edges through the electrostatic potential in that middle, with spin–orbit coupling in the valence edge. It and the interface energy are means of the cell's two interfaces. The interface energy is against the bulk semiconductor and the strained contact, whose strain energy is the learned potential's, at the chemical potentials given, which are in the middle of any range that is left free, and against the pure element for any added atoms. That with no reservoir has each cell at the potentials that favour it least, of those that the two crystals allow. A relaxation has settled once its forces are under 0.12 eV/Å and the next step promises under 0.03 eV, or once they are under 0.35 eV/Å and two steps have gained under 0.03 eV.", "check_against_measurements": {"summary": "This method failed its comparison with measurements on such contacts. Against published hole barriers of 38 contacts on bare or terminated diamond, it was 0.62 eV off (root mean square), and 0.31 eV too high on average. The difference between two contacts or terminations was 0.66 eV off, which ties with the 0.67 eV of predicting none. Compounds and interface energies are unchecked. That comparison came before terminated faces were made to keep their order, and a rerun of most of those cases was no better. The calculated gap is 5.30 eV, against a measured 5.47 (as quoted by Baumann and Nemanich, Journal of Applied Physics 83, 2072, 1998). So these values are this method's, and aren't known to be a real contact's.", "properties": {}}, "notes": ["the interface energy includes the added atoms' binding, against their own gas or crystal, so it can be negative", "every interface is clean and at 0 K; the search lets the outer 3 to 4 Å of each crystal mix, which for a reactive metal can take up most or all of the contact, as that may be only 11 Å thick", "the search is short and can miss the lowest arrangement, and the barriers have no image lowering or band bending", "the k-mesh is shifted to leave out the zone's centre, so states at a band's very edge aren't sampled; a negative barrier means that the Fermi level lies in the band, and its size is rough", "VASP supplied the band edges' small steps from the k-mesh to the true extrema, and the spin–orbit shift", "each face has one terminating atom for each of its outer atoms, and the search favoured arrangements that keep that layer on it under the contact"], "caution": "Some of these results are doubtful; see the notes after them.", "electron_barrier_eV": 1.8, "hole_barrier_eV": 3.49, "hse06_band_gap_eV": 5.3, "interface_energy_J_per_m2": -5.59, "interface_energy_with_no_reservoir_J_per_m2": -4.4, "values_are": "means over the cells", "cells_without_a_result": 0, "barrier_standard_error_eV": 1.16, "barrier_standard_error_is": "from these cells' scatter", "chemical_potentials_against_the_elements_eV": {"C": 0.0, "Sc": -0.92, "Ni": -0.92, "Si": -0.92}, "cells": [{"contact_face": "(001)", "contact_strains_percent": [2.0, -5.3], "area_angstrom2": 49.4, "formula": "C162F18Ni16Sc20Si16", "electron_barrier_eV": 0.65, "hole_barrier_eV": 4.65, "interface_energy_J_per_m2": -4.63, "rough_electron_barriers_at_the_semiconductors_upper_and_lower_faces_from_the_field_in_its_middle_eV": [1.46, -0.17], "k_mesh": [4, 4, 1], "largest_force_eV_per_angstrom": 0.404, "relaxation_settled": false, "thickest_mixed_layer_angstrom": 0.0, "contact_atoms": 52, "contact_atoms_over_3.6_angstrom_from_the_semiconductors": 52, "structure_from_the_learned_potential": {"lattice_angstrom": [[7.553, 0.0, 0.0], [-3.777, 6.541, 0.0], [0.195, -2.524, 38.203]], "species": ["Si", "Si", "Ni", "Ni", "Ni", "Ni", "Si", "Si", "Sc", "Sc", "Sc", "Sc", "F", "F", "F", "F", "F", "F", "F", "F", "F", "C", "C", "C", "C", "C", "C", "C", "C", "C", "C", "C", "C", "C", "C", "C", "C", "C", "C", "C", "C", "C", "C", "C", "C", "C", "C", "C", "C", "C", "C", "C", "C", "C", "C", "C", "C", "C", "C", "C", "C", "C", "C", "C", "C", "C", "C", "C", "C", "C", "C", "C", "C", "C", "C", "C", "C", "C", "C", "C", "C", "C", "C", "C", "C", "C", "C", "C", "C", "C", "C", "C", "C", "C", "C", "C", "C", "C", "C", "C", "C", "C", "C", "C", "C", "C", "C", "C", "C", "C", "C", "C", "C", "C", "C", "C", "C", "C", "C", "C", "C", "C", "C", "C", "C", "C", "C", "C", "C", "C", "C", "C", "C", "C", "C", "C", "C", "C", "C", "C", "C", "C", "C", "C", "C", "C", "C", "C", "C", "C", "C", "C", "C", "C", "C", "C", "C", "C", "C", "C", "C", "C", "C", "C", "C", "C", "C", "C", "C", "C", "C", "C", "C", "C", "C", "C", "C", "C", "C", "C", "C", "C", "C", "F", "F", "F", "F", "F", "F", "F", "F", "F", "Sc", "Sc", "Sc", "Sc", "Si", "Si", "Ni", "Ni", "Ni", "Ni", "Si", "Si", "Sc", "Sc", "Sc", "Sc", "Si", "Si", "Ni", "Ni", "Ni", "Ni", "Si", "Si", "Sc", "Sc", "Sc", "Sc", "Si", "Si", "Ni", "Ni", "Ni", "Ni", "Si", "Si", "Sc", "Sc", "Sc", "Sc"], "cartesian_positions_angstrom": [[0.979, 4.97, -14.463], [2.874, 1.703, -14.482], [4.937, 2.895, -14.273], [3.073, 6.181, -14.246], [2.385, 3.607, -13.285], [4.28, 0.327, -13.285], [6.292, 1.533, -13.025], [4.434, 4.751, -13.026], [1.318, 0.812, -12.437], [-0.538, 4.1, -12.342], [4.016, 2.37, -11.689], [2.263, 5.72, -11.691], [1.251, 0.73, -9.888], [-1.251, 5.096, -9.884], [3.785, 0.737, -9.871], [2.523, 2.905, -9.866], [0.01, 2.911, -9.87], [3.768, 5.079, -9.861], [6.278, 0.715, -9.855], [1.23, 5.065, -9.855], [5.08, 2.927, -9.842], [-1.26, 5.09, -8.469], [1.259, 0.725, -8.467], [0.0, 2.909, -8.46], [3.779, 0.733, -8.447], [2.522, 2.906, -8.442], [3.773, 5.089, -8.445], [6.29, 0.721, -8.442], [5.04, 2.91, -8.42], [1.256, 5.086, -8.431], [-2.52, 5.816, -7.979], [2.515, 1.452, -7.978], [-0.004, 5.815, -7.973], [-1.253, 3.64, -7.967], [0.0, 1.451, -7.984], [5.036, 1.452, -7.965], [3.775, 3.637, -7.967], [2.515, 5.812, -7.968], [1.259, 3.632, -7.972], [-2.516, 5.812, -6.423], [2.516, 1.452, -6.421], [-1.254, 3.634, -6.415], [3.775, 3.635, -6.415], [5.038, 1.452, -6.416], [0.003, 1.453, -6.426], [-0.003, 5.812, -6.417], [2.515, 5.81, -6.413], [1.26, 3.633, -6.419], [2.517, 0.0, -5.906], [-1.255, 2.18, -5.909], [1.259, 2.18, -5.909], [-2.516, 4.357, -5.906], [3.778, 2.178, -5.909], [7.555, -0.0, -5.911], [2.517, 4.357, -5.902], [0.003, 4.359, -5.906], [1.256, 6.541, -5.905], [2.515, 0.001, -4.361], [6.295, 2.178, -4.364], [1.259, 2.179, -4.363], [-2.518, 4.36, -4.36], [5.038, -0.001, -4.362], [3.777, 2.18, -4.366], [-0.002, -0.002, -4.367], [2.517, 4.363, -4.358], [-0.0, 4.359, -4.362], [5.036, 2.907, -3.851], [3.778, 5.089, -3.849], [6.297, 0.724, -3.85], [0.001, 2.905, -3.848], [-1.259, 5.089, -3.85], [1.255, 0.725, -3.851], [2.518, 2.906, -3.848], [1.256, 5.088, -3.847], [3.777, 0.725, -3.851], [5.036, 2.907, -2.313], [3.777, 5.088, -2.313], [6.294, 0.727, -2.313], [0.0, 2.907, -2.313], [-1.259, 5.088, -2.313], [1.259, 0.727, -2.313], [2.518, 2.907, -2.313], [1.259, 5.088, -2.313], [3.777, 0.727, -2.313], [-1.259, 3.634, -1.799], [-2.518, 5.814, -1.799], [0.0, 1.454, -1.799], [1.259, 3.634, -1.799], [0.0, 5.814, -1.799], [2.518, 1.454, -1.799], [3.777, 3.634, -1.799], [2.518, 5.814, -1.799], [5.036, 1.454, -1.799], [-1.259, 3.634, -0.257], [-2.518, 5.814, -0.257], [0.0, 1.454, -0.257], [1.259, 3.634, -0.257], [0.0, 5.814, -0.257], [2.518, 1.454, -0.257], [3.777, 3.634, -0.257], [2.518, 5.814, -0.257], [5.036, 1.454, -0.257], [0.0, 4.361, 0.257], [-1.259, 6.541, 0.257], [1.259, 2.18, 0.257], [2.518, 4.361, 0.257], [1.259, 6.541, 0.257], [3.777, 2.18, 0.257], [5.036, 4.361, 0.257], [0.0, 0.0, 0.257], [-1.259, 2.18, 0.257], [0.0, 4.361, 1.799], [-1.259, 6.541, 1.799], [1.259, 2.18, 1.799], [2.518, 4.361, 1.799], [1.259, 6.541, 1.799], [3.777, 2.18, 1.799], [5.036, 4.361, 1.799], [0.0, 0.0, 1.799], [-1.259, 2.18, 1.799], [1.259, 5.088, 2.313], [3.777, 0.727, 2.313], [2.518, 2.907, 2.313], [3.777, 5.088, 2.313], [6.294, 0.727, 2.313], [5.036, 2.907, 2.313], [-1.259, 5.088, 2.313], [1.259, 0.727, 2.313], [0.0, 2.907, 2.313], [1.256, 5.088, 3.849], [3.777, 0.729, 3.846], [2.518, 2.909, 3.848], [3.776, 5.09, 3.849], [6.29, 0.727, 3.851], [5.036, 2.907, 3.851], [-1.264, 5.089, 3.853], [1.256, 0.724, 3.852], [-0.003, 2.909, 3.852], [5.032, 1.454, 4.361], [-2.522, 5.814, 4.361], [2.515, 5.813, 4.356], [1.26, 3.634, 4.358], [-0.004, 1.455, 4.356], [2.518, 1.454, 4.355], [3.777, 3.635, 4.356], [-1.262, 3.635, 4.359], [-0.002, 5.818, 4.355], [-2.521, 5.819, 5.902], [1.259, 3.632, 5.905], [5.032, 1.456, 5.908], [-1.258, 3.636, 5.901], [-0.003, 5.817, 5.9], [2.518, 1.456, 5.902], [2.516, 5.815, 5.904], [3.774, 3.635, 5.901], [-0.002, 1.453, 5.901], [-0.0, 4.363, 6.412], [2.516, 0.004, 6.415], [6.294, 2.181, 6.406], [5.032, 0.001, 6.413], [3.773, 2.183, 6.417], [5.035, 4.362, 6.408], [2.519, 4.36, 6.415], [-3.781, 6.543, 6.414], [1.258, 2.177, 6.411], [0.001, 4.366, 7.962], [1.253, 6.539, 7.966], [-2.517, 4.362, 7.962], [6.29, 2.185, 7.958], [-0.0, 0.004, 7.963], [2.513, 4.358, 7.972], [3.771, 2.186, 7.979], [2.516, 0.008, 7.967], [1.26, 2.181, 7.966], [-1.258, 5.094, 8.422], [3.778, 5.088, 8.43], [6.289, 0.728, 8.421], [-0.002, 2.906, 8.425], [5.034, 2.912, 8.443], [1.254, 0.729, 8.44], [3.776, 0.732, 8.455], [1.259, 5.088, 8.461], [2.514, 2.909, 8.459], [-0.003, 2.922, 9.841], [-1.218, 5.103, 9.843], [1.245, 0.718, 9.852], [1.258, 5.078, 9.868], [3.773, 5.091, 9.856], [5.046, 2.918, 9.866], [6.256, 0.709, 9.852], [3.775, 0.743, 9.869], [2.5, 2.896, 9.878], [-0.392, 1.556, 11.684], [-2.38, 4.756, 11.69], [4.373, -0.055, 12.356], [2.463, 3.204, 12.42], [1.794, 0.603, 13.018], [-0.115, 3.909, 13.019], [5.413, 2.707, 13.27], [3.522, 5.992, 13.274], [0.433, 2.02, 14.249], [-1.472, 5.282, 14.266], [4.013, 4.086, 14.477], [5.896, 0.812, 14.468], [1.437, 4.786, 15.101], [3.332, 1.505, 15.101], [-1.397, 3.136, 15.948], [-3.294, 6.42, 15.949], [1.202, 2.463, 16.558], [-0.693, 5.73, 16.561], [5.145, 0.381, 16.841], [3.262, 3.654, 16.839], [0.634, 4.316, 17.803], [2.522, 1.045, 17.803], [4.583, 2.236, 18.076], [2.695, 5.506, 18.076], [-0.373, 1.556, 18.685], [-2.262, 4.826, 18.686], [4.345, -0.08, 19.513], [2.459, 3.191, 19.513], [-0.136, 3.873, 20.125], [1.752, 0.602, 20.125], [5.353, 2.68, 20.395], [3.464, 5.952, 20.395], [0.426, 2.017, 21.361], [-1.455, 5.291, 21.362], [5.916, 0.823, 21.638], [4.039, 4.1, 21.642], [1.441, 4.764, 22.249], [3.316, 1.517, 22.249], [-1.39, 3.137, 23.099], [-3.288, 6.424, 23.099]]}, "structure_relaxed_in_r2scan": {"lattice_angstrom": [[7.553, 0.0, 0.0], [-3.777, 6.541, 0.0], [0.226, -2.535, 39.108]], "species": ["Si", "Si", "Ni", "Ni", "Ni", "Ni", "Si", "Si", "Sc", "Sc", "Sc", "Sc", "F", "F", "F", "F", "F", "F", "F", "F", "F", "C", "C", "C", "C", "C", "C", "C", "C", "C", "C", "C", "C", "C", "C", "C", "C", "C", "C", "C", "C", "C", "C", "C", "C", "C", "C", "C", "C", "C", "C", "C", "C", "C", "C", "C", "C", "C", "C", "C", "C", "C", "C", "C", "C", "C", "C", "C", "C", "C", "C", "C", "C", "C", "C", "C", "C", "C", "C", "C", "C", "C", "C", "C", "C", "C", "C", "C", "C", "C", "C", "C", "C", "C", "C", "C", "C", "C", "C", "C", "C", "C", "C", "C", "C", "C", "C", "C", "C", "C", "C", "C", "C", "C", "C", "C", "C", "C", "C", "C", "C", "C", "C", "C", "C", "C", "C", "C", "C", "C", "C", "C", "C", "C", "C", "C", "C", "C", "C", "C", "C", "C", "C", "C", "C", "C", "C", "C", "C", "C", "C", "C", "C", "C", "C", "C", "C", "C", "C", "C", "C", "C", "C", "C", "C", "C", "C", "C", "C", "C", "C", "C", "C", "C", "C", "C", "C", "C", "C", "C", "C", "C", "C", "F", "F", "F", "F", "F", "F", "F", "F", "F", "Sc", "Sc", "Sc", "Sc", "Si", "Si", "Ni", "Ni", "Ni", "Ni", "Si", "Si", "Sc", "Sc", "Sc", "Sc", "Si", "Si", "Ni", "Ni", "Ni", "Ni", "Si", "Si", "Sc", "Sc", "Sc", "Sc", "Si", "Si", "Ni", "Ni", "Ni", "Ni", "Si", "Si", "Sc", "Sc", "Sc", "Sc"], "cartesian_positions_angstrom": [[1.097, 5.029, -15.042], [2.984, 1.758, -15.043], [5.143, 3.011, -14.905], [3.253, 6.28, -14.904], [2.149, 3.451, -13.696], [4.038, 0.18, -13.697], [6.231, 1.456, -13.603], [4.342, 4.729, -13.601], [1.328, 0.806, -13.083], [-0.562, 4.075, -13.083], [4.012, 2.354, -12.367], [2.117, 5.621, -12.359], [1.266, 0.728, -9.843], [-1.252, 5.087, -9.843], [3.779, 0.719, -9.849], [2.52, 2.9, -9.846], [-0.001, 2.898, -9.84], [3.791, 5.091, -9.844], [6.305, 0.726, -9.844], [1.266, 5.08, -9.855], [5.049, 2.899, -9.854], [-1.254, 5.087, -8.472], [1.267, 0.721, -8.471], [0.004, 2.902, -8.472], [3.78, 0.723, -8.466], [2.524, 2.905, -8.463], [3.785, 5.086, -8.466], [6.304, 0.726, -8.466], [5.044, 2.902, -8.466], [1.267, 5.083, -8.462], [-2.511, 5.811, -7.968], [2.523, 1.451, -7.974], [0.007, 5.811, -7.976], [-1.252, 3.633, -7.976], [0.01, 1.45, -7.973], [5.04, 1.448, -7.975], [3.786, 3.63, -7.976], [2.524, 5.813, -7.977], [1.262, 3.629, -7.972], [-2.512, 5.812, -6.419], [2.523, 1.452, -6.423], [-1.255, 3.63, -6.423], [3.782, 3.63, -6.424], [5.04, 1.452, -6.423], [0.005, 1.452, -6.423], [0.006, 5.812, -6.424], [2.523, 5.811, -6.425], [1.264, 3.632, -6.419], [2.524, -0.001, -5.91], [-1.254, 2.178, -5.909], [1.263, 2.177, -5.909], [-2.513, 4.358, -5.91], [3.782, 2.178, -5.907], [7.558, -0.001, -5.912], [2.523, 4.358, -5.91], [0.003, 4.359, -5.913], [1.264, 6.539, -5.913], [2.521, -0.0, -4.368], [6.296, 2.179, -4.367], [1.262, 2.179, -4.366], [-2.516, 4.359, -4.368], [5.038, -0.001, -4.37], [3.779, 2.179, -4.365], [0.003, -0.002, -4.371], [2.521, 4.36, -4.368], [0.002, 4.36, -4.369], [5.038, 2.907, -3.854], [3.78, 5.087, -3.854], [6.298, 0.724, -3.855], [0.002, 2.906, -3.855], [-1.257, 5.087, -3.855], [1.26, 0.724, -3.854], [2.52, 2.906, -3.854], [1.261, 5.087, -3.855], [3.78, 0.725, -3.854], [5.036, 2.907, -2.313], [3.777, 5.088, -2.313], [6.294, 0.727, -2.313], [0.0, 2.907, -2.313], [-1.259, 5.088, -2.313], [1.259, 0.727, -2.313], [2.518, 2.907, -2.313], [1.259, 5.088, -2.313], [3.777, 0.727, -2.313], [-1.259, 3.634, -1.799], [-2.518, 5.814, -1.799], [0.0, 1.454, -1.799], [1.259, 3.634, -1.799], [0.0, 5.814, -1.799], [2.518, 1.454, -1.799], [3.777, 3.634, -1.799], [2.518, 5.814, -1.799], [5.036, 1.454, -1.799], [-1.259, 3.634, -0.257], [-2.518, 5.814, -0.257], [0.0, 1.454, -0.257], [1.259, 3.634, -0.257], [0.0, 5.814, -0.257], [2.518, 1.454, -0.257], [3.777, 3.634, -0.257], [2.518, 5.814, -0.257], [5.036, 1.454, -0.257], [0.0, 4.361, 0.257], [-1.259, 6.541, 0.257], [1.259, 2.18, 0.257], [2.518, 4.361, 0.257], [1.259, 6.541, 0.257], [3.777, 2.18, 0.257], [5.036, 4.361, 0.257], [0.0, 0.0, 0.257], [-1.259, 2.18, 0.257], [0.0, 4.361, 1.799], [-1.259, 6.541, 1.799], [1.259, 2.18, 1.799], [2.518, 4.361, 1.799], [1.259, 6.541, 1.799], [3.777, 2.18, 1.799], [5.036, 4.361, 1.799], [0.0, 0.0, 1.799], [-1.259, 2.18, 1.799], [1.259, 5.088, 2.313], [3.777, 0.727, 2.313], [2.518, 2.907, 2.313], [3.777, 5.088, 2.313], [6.294, 0.727, 2.313], [5.036, 2.907, 2.313], [-1.259, 5.088, 2.313], [1.259, 0.727, 2.313], [0.0, 2.907, 2.313], [1.257, 5.091, 3.856], [3.775, 0.726, 3.856], [2.518, 2.91, 3.861], [3.778, 5.093, 3.854], [6.296, 0.729, 3.854], [5.038, 2.91, 3.854], [-1.259, 5.091, 3.846], [1.257, 0.725, 3.854], [-0.003, 2.909, 3.854], [5.036, 1.455, 4.365], [-2.514, 5.812, 4.367], [2.517, 5.816, 4.365], [1.254, 3.637, 4.372], [0.001, 1.456, 4.368], [2.514, 1.452, 4.374], [3.781, 3.639, 4.368], [-1.259, 3.642, 4.364], [-0.006, 5.812, 4.368], [-2.519, 5.819, 5.904], [1.258, 3.637, 5.919], [5.035, 1.454, 5.909], [-1.258, 3.637, 5.902], [0.004, 5.821, 5.907], [2.518, 1.455, 5.92], [2.519, 5.82, 5.909], [3.78, 3.64, 5.913], [-0.002, 1.453, 5.911], [-0.006, 4.368, 6.423], [2.516, -0.005, 6.421], [6.293, 2.191, 6.416], [5.032, -0.001, 6.427], [3.779, 2.186, 6.426], [5.04, 4.368, 6.421], [2.522, 4.367, 6.428], [-3.77, 6.537, 6.421], [1.256, 2.181, 6.432], [-0.002, 4.366, 7.977], [1.292, 6.564, 7.99], [-2.52, 4.363, 7.979], [6.293, 2.151, 7.978], [-0.028, 0.021, 7.981], [2.521, 4.37, 7.982], [3.78, 2.187, 7.978], [2.516, 0.001, 7.975], [1.254, 2.184, 7.987], [-1.264, 5.09, 8.46], [3.778, 5.106, 8.463], [6.303, 0.737, 8.477], [-0.013, 2.902, 8.46], [5.046, 2.903, 8.462], [1.245, 0.726, 8.461], [3.782, 0.729, 8.466], [1.26, 5.1, 8.47], [2.518, 2.912, 8.47], [-0.016, 2.895, 9.86], [-1.245, 5.102, 9.867], [1.244, 0.717, 9.852], [1.256, 5.071, 9.835], [3.78, 5.106, 9.863], [5.034, 2.9, 9.852], [5.661, 0.36, 11.332], [3.757, 0.738, 9.834], [2.498, 2.902, 9.854], [-0.444, 1.506, 12.015], [-2.248, 4.783, 12.096], [4.425, -0.044, 12.865], [2.541, 3.208, 12.905], [1.811, 0.631, 13.363], [-0.055, 3.882, 13.402], [5.463, 2.733, 13.7], [3.656, 5.999, 13.788], [0.558, 2.057, 14.702], [-1.323, 5.351, 14.699], [4.129, 4.118, 14.929], [6.027, 0.862, 14.915], [1.554, 4.818, 15.497], [3.427, 1.548, 15.495], [-1.25, 3.204, 16.327], [-3.142, 6.464, 16.356], [1.356, 2.525, 16.978], [-0.526, 5.796, 16.974], [5.332, 0.471, 17.187], [3.446, 3.734, 17.198], [0.604, 4.266, 18.253], [2.498, 1.0, 18.249], [4.619, 2.232, 18.417], [2.724, 5.504, 18.42], [-0.325, 1.56, 19.099], [-2.213, 4.836, 19.097], [4.393, -0.076, 19.86], [2.505, 3.198, 19.86], [-0.113, 3.869, 20.543], [1.776, 0.601, 20.543], [5.323, 2.627, 20.696], [3.434, 5.894, 20.702], [0.639, 2.13, 21.789], [-1.25, 5.399, 21.787], [6.082, 0.885, 21.951], [4.194, 4.154, 21.953], [1.573, 4.817, 22.666], [3.46, 1.545, 22.666], [-1.293, 3.171, 23.434], [-3.182, 6.442, 23.432]]}}, {"contact_face": "(100)", "contact_strains_percent": [-5.3, -5.3], "area_angstrom2": 49.4, "formula": "C180F18Ni20Sc24Si20", "electron_barrier_eV": 2.96, "hole_barrier_eV": 2.34, "interface_energy_J_per_m2": -6.56, "k_mesh": [4, 4, 1], "largest_force_eV_per_angstrom": 0.267, "relaxation_settled": true, "thickest_mixed_layer_angstrom": 0.0, "contact_atoms": 64, "contact_atoms_over_3.6_angstrom_from_the_semiconductors": 60, "structure_from_the_learned_potential": {"lattice_angstrom": [[7.553, 0.0, 0.0], [-3.777, 6.541, 0.0], [2.572, -2.555, 42.444]], "species": ["Ni", "Ni", "Si", "Si", "Si", "Si", "Ni", "Ni", "Sc", "Sc", "Sc", "Sc", "F", "F", "F", "F", "F", "F", "F", "F", "F", "C", "C", "C", "C", "C", "C", "C", "C", "C", "C", "C", "C", "C", "C", "C", "C", "C", "C", "C", "C", "C", "C", "C", "C", "C", "C", "C", "C", "C", "C", "C", "C", "C", "C", "C", "C", "C", "C", "C", "C", "C", "C", "C", "C", "C", "C", "C", "C", "C", "C", "C", "C", "C", "C", "C", "C", "C", "C", "C", "C", "C", "C", "C", "C", "C", "C", "C", "C", "C", "C", "C", "C", "C", "C", "C", "C", "C", "C", "C", "C", "C", "C", "C", "C", "C", "C", "C", "C", "C", "C", "C", "C", "C", "C", "C", "C", "C", "C", "C", "C", "C", "C", "C", "C", "C", "C", "C", "C", "C", "C", "C", "C", "C", "C", "C", "C", "C", "C", "C", "C", "C", "C", "C", "C", "C", "C", "C", "C", "C", "C", "C", "C", "C", "C", "C", "C", "C", "C", "C", "C", "C", "C", "C", "C", "C", "C", "C", "C", "C", "C", "C", "C", "C", "C", "C", "C", "C", "C", "C", "C", "C", "C", "C", "C", "C", "C", "C", "C", "C", "C", "C", "C", "C", "C", "C", "C", "C", "C", "C", "C", "F", "F", "F", "F", "F", "F", "F", "F", "F", "Sc", "Sc", "Sc", "Sc", "Ni", "Ni", "Si", "Si", "Si", "Si", "Ni", "Ni", "Sc", "Sc", "Sc", "Sc", "Ni", "Ni", "Si", "Si", "Si", "Si", "Ni", "Ni", "Sc", "Sc", "Sc", "Sc", "Ni", "Ni", "Si", "Si", "Si", "Si", "Ni", "Ni", "Sc", "Sc", "Sc", "Sc", "Ni", "Ni", "Si", "Si", "Si", "Si", "Ni", "Ni", "Sc", "Sc", "Sc", "Sc"], "cartesian_positions_angstrom": [[-0.355, 3.985, -16.176], [3.426, 3.986, -16.108], [1.519, 5.09, -15.716], [-2.225, 5.084, -15.681], [3.417, 1.86, -15.311], [-0.344, 1.886, -15.299], [5.318, 0.738, -15.23], [1.534, 0.723, -15.215], [3.392, 6.012, -14.012], [-0.308, 6.043, -13.924], [1.538, 3.096, -13.921], [5.314, 3.033, -13.887], [2.517, 4.365, -11.955], [0.0, 4.342, -11.955], [5.031, -0.004, -11.926], [3.768, 2.184, -11.92], [-2.525, 4.371, -11.924], [-1.256, 2.168, -11.915], [1.248, 2.148, -11.908], [2.494, 0.003, -11.92], [0.008, 0.013, -11.906], [3.771, 2.174, -10.5], [5.024, -0.007, -10.5], [2.51, 4.354, -10.496], [6.284, 2.176, -10.49], [2.512, -0.005, -10.491], [-0.007, 4.353, -10.503], [5.031, 4.352, -10.491], [1.254, 2.174, -10.484], [-0.007, -0.003, -10.488], [1.25, 5.086, -10.034], [2.516, 2.896, -10.028], [-0.007, 2.904, -10.028], [-1.263, 5.077, -10.033], [3.773, 5.082, -10.025], [3.775, 0.725, -10.028], [6.282, 0.718, -10.022], [5.025, 2.898, -10.016], [1.252, 0.721, -10.016], [1.254, 5.083, -8.473], [-0.006, 2.905, -8.466], [3.775, 0.724, -8.468], [3.773, 5.083, -8.465], [2.514, 2.904, -8.471], [5.034, 2.903, -8.457], [-1.261, 5.08, -8.47], [1.255, 0.724, -8.461], [6.289, 0.723, -8.462], [-2.52, 5.81, -7.956], [2.513, 5.81, -7.958], [1.255, 3.629, -7.958], [3.773, 3.629, -7.954], [5.034, 1.449, -7.954], [-0.005, 5.808, -7.959], [-0.003, 1.452, -7.956], [-1.262, 3.629, -7.954], [2.514, 1.451, -7.959], [-2.522, 5.81, -6.414], [-0.0, 5.81, -6.414], [2.515, 1.452, -6.416], [1.256, 3.63, -6.414], [5.032, 1.451, -6.41], [2.514, 5.809, -6.415], [3.772, 3.629, -6.415], [-1.261, 3.629, -6.412], [-0.003, 1.451, -6.412], [-1.26, 6.539, -5.906], [3.772, 2.175, -5.901], [1.258, 2.177, -5.902], [-3.781, 6.535, -5.903], [-2.522, 4.355, -5.903], [5.031, -0.003, -5.904], [-0.004, 4.356, -5.902], [2.516, 4.354, -5.901], [-1.262, 2.176, -5.9], [3.774, 2.18, -4.365], [2.517, -0.003, -4.369], [1.257, 2.181, -4.364], [6.294, 2.179, -4.36], [5.033, 4.359, -4.367], [7.55, -0.003, -4.367], [0.0, 4.358, -4.364], [5.036, -0.003, -4.367], [2.516, 4.359, -4.366], [5.035, 2.905, -3.851], [3.777, 5.086, -3.852], [6.292, 0.725, -3.853], [-0.002, 2.906, -3.852], [-1.26, 5.086, -3.854], [1.257, 0.723, -3.854], [2.516, 2.905, -3.85], [1.256, 5.087, -3.851], [3.776, 0.723, -3.854], [5.036, 2.907, -2.313], [3.777, 5.088, -2.313], [6.294, 0.727, -2.313], [0.0, 2.907, -2.313], [-1.259, 5.088, -2.313], [1.259, 0.727, -2.313], [2.518, 2.907, -2.313], [1.259, 5.088, -2.313], [3.777, 0.727, -2.313], [-1.259, 3.634, -1.799], [-2.518, 5.814, -1.799], [0.0, 1.454, -1.799], [1.259, 3.634, -1.799], [0.0, 5.814, -1.799], [2.518, 1.454, -1.799], [3.777, 3.634, -1.799], [2.518, 5.814, -1.799], [5.036, 1.454, -1.799], [-1.259, 3.634, -0.257], [-2.518, 5.814, -0.257], [0.0, 1.454, -0.257], [1.259, 3.634, -0.257], [0.0, 5.814, -0.257], [2.518, 1.454, -0.257], [3.777, 3.634, -0.257], [2.518, 5.814, -0.257], [5.036, 1.454, -0.257], [0.0, 4.361, 0.257], [-1.259, 6.541, 0.257], [1.259, 2.18, 0.257], [2.518, 4.361, 0.257], [1.259, 6.541, 0.257], [3.777, 2.18, 0.257], [5.036, 4.361, 0.257], [0.0, 0.0, 0.257], [-1.259, 2.18, 0.257], [0.0, 4.361, 1.799], [-1.259, 6.541, 1.799], [1.259, 2.18, 1.799], [2.518, 4.361, 1.799], [1.259, 6.541, 1.799], [3.777, 2.18, 1.799], [5.036, 4.361, 1.799], [0.0, 0.0, 1.799], [-1.259, 2.18, 1.799], [1.259, 5.088, 2.313], [3.777, 0.727, 2.313], [2.518, 2.907, 2.313], [3.777, 5.088, 2.313], [6.294, 0.727, 2.313], [5.036, 2.907, 2.313], [-1.259, 5.088, 2.313], [1.259, 0.727, 2.313], [0.0, 2.907, 2.313], [1.26, 5.086, 3.853], [3.776, 0.726, 3.855], [2.518, 2.909, 3.853], [3.775, 5.086, 3.852], [6.297, 0.725, 3.852], [5.035, 2.908, 3.854], [-1.258, 5.086, 3.853], [1.258, 0.724, 3.851], [-0.001, 2.905, 3.854], [5.038, 1.452, 4.364], [2.515, 1.454, 4.362], [-2.519, 5.812, 4.362], [3.775, 3.636, 4.364], [-0.0, 1.452, 4.364], [2.518, 5.814, 4.363], [-1.258, 3.633, 4.366], [0.002, 5.811, 4.364], [1.258, 3.632, 4.362], [5.037, 1.452, 5.907], [-2.517, 5.813, 5.905], [-0.0, 1.451, 5.905], [2.518, 1.452, 5.903], [2.517, 5.813, 5.905], [0.0, 5.813, 5.905], [-1.259, 3.632, 5.908], [1.256, 3.632, 5.904], [3.776, 3.633, 5.905], [0.002, 4.36, 6.416], [5.037, -0.004, 6.414], [2.516, 4.361, 6.416], [1.258, 2.178, 6.413], [-1.257, 6.539, 6.412], [3.777, 2.179, 6.409], [5.035, 4.36, 6.418], [6.296, 2.178, 6.418], [3.777, 6.538, 6.418], [-1.259, 6.54, 7.963], [3.779, 2.182, 7.962], [1.254, 2.177, 7.968], [1.263, 6.544, 7.976], [-0.003, 4.356, 7.975], [-1.257, 2.178, 7.974], [5.034, 4.356, 7.98], [2.518, 4.358, 7.984], [3.775, 6.537, 7.982], [3.777, 0.731, 8.428], [-1.261, 5.087, 8.436], [1.261, 0.722, 8.435], [2.515, 2.901, 8.432], [6.297, 0.725, 8.453], [1.256, 5.087, 8.443], [5.039, 2.902, 8.441], [-0.004, 2.906, 8.445], [3.778, 5.085, 8.453], [3.763, 0.756, 9.848], [2.529, 2.872, 9.855], [-1.261, 5.108, 9.867], [1.287, 0.728, 9.857], [6.302, 0.721, 9.878], [5.034, 2.894, 9.861], [0.012, 2.911, 9.87], [1.253, 5.096, 9.898], [3.777, 5.065, 9.904], [-1.554, 3.759, 11.822], [2.201, 3.817, 11.86], [0.286, 0.228, 11.864], [4.132, 0.196, 11.952], [2.217, 1.446, 13.15], [5.988, 1.463, 13.158], [4.094, 2.612, 13.223], [0.332, 2.588, 13.251], [-1.576, 5.805, 13.611], [2.231, 5.814, 13.64], [0.327, 4.715, 14.083], [4.104, 4.707, 14.11], [2.213, 3.171, 15.193], [-1.558, 3.171, 15.188], [0.33, 0.615, 15.228], [4.104, 0.615, 15.219], [-1.561, 5.643, 16.216], [2.216, 5.648, 16.238], [0.328, 4.502, 16.545], [4.104, 4.5, 16.551], [2.217, 1.215, 17.137], [5.992, 1.22, 17.14], [0.327, 2.383, 17.514], [4.101, 2.383, 17.512], [2.216, 3.979, 18.471], [-1.559, 3.979, 18.469], [-3.448, 6.425, 18.57], [0.331, 6.424, 18.57], [2.218, 1.48, 19.515], [5.994, 1.48, 19.519], [0.329, 2.636, 19.905], [4.106, 2.637, 19.903], [-1.56, 5.909, 20.475], [2.217, 5.908, 20.478], [0.327, 4.753, 20.864], [4.106, 4.753, 20.86], [2.219, 3.159, 21.809], [-1.559, 3.155, 21.81], [0.329, 0.709, 21.911], [4.109, 0.708, 21.909], [-1.556, 5.655, 22.868], [2.217, 5.663, 22.877], [0.33, 4.489, 23.24], [4.107, 4.496, 23.237], [2.22, 1.226, 23.828], [5.995, 1.238, 23.843], [0.335, 2.374, 24.154], [4.101, 2.38, 24.125], [2.218, 3.884, 25.149], [-1.556, 3.875, 25.157], [-3.45, 6.439, 25.191], [0.338, 6.439, 25.187]]}, "structure_relaxed_in_r2scan": {"lattice_angstrom": [[7.553, 0.0, 0.0], [-3.777, 6.541, 0.0], [2.732, -2.599, 42.896]], "species": ["Ni", "Ni", "Si", "Si", "Si", "Si", "Ni", "Ni", "Sc", "Sc", "Sc", "Sc", "F", "F", "F", "F", "F", "F", "F", "F", "F", "C", "C", "C", "C", "C", "C", "C", "C", "C", "C", "C", "C", "C", "C", "C", "C", "C", "C", "C", "C", "C", "C", "C", "C", "C", "C", "C", "C", "C", "C", "C", "C", "C", "C", "C", "C", "C", "C", "C", "C", "C", "C", "C", "C", "C", "C", "C", "C", "C", "C", "C", "C", "C", "C", "C", "C", "C", "C", "C", "C", "C", "C", "C", "C", "C", "C", "C", "C", "C", "C", "C", "C", "C", "C", "C", "C", "C", "C", "C", "C", "C", "C", "C", "C", "C", "C", "C", "C", "C", "C", "C", "C", "C", "C", "C", "C", "C", "C", "C", "C", "C", "C", "C", "C", "C", "C", "C", "C", "C", "C", "C", "C", "C", "C", "C", "C", "C", "C", "C", "C", "C", "C", "C", "C", "C", "C", "C", "C", "C", "C", "C", "C", "C", "C", "C", "C", "C", "C", "C", "C", "C", "C", "C", "C", "C", "C", "C", "C", "C", "C", "C", "C", "C", "C", "C", "C", "C", "C", "C", "C", "C", "C", "C", "C", "C", "C", "C", "C", "C", "C", "C", "C", "C", "C", "C", "C", "C", "C", "C", "C", "F", "F", "F", "F", "F", "F", "F", "F", "F", "Sc", "Sc", "Sc", "Sc", "Ni", "Ni", "Si", "Si", "Si", "Si", "Ni", "Ni", "Sc", "Sc", "Sc", "Sc", "Ni", "Ni", "Si", "Si", "Si", "Si", "Ni", "Ni", "Sc", "Sc", "Sc", "Sc", "Ni", "Ni", "Si", "Si", "Si", "Si", "Ni", "Ni", "Sc", "Sc", "Sc", "Sc", "Ni", "Ni", "Si", "Si", "Si", "Si", "Ni", "Ni", "Sc", "Sc", "Sc", "Sc"], "cartesian_positions_angstrom": [[-0.492, 4.139, -16.493], [3.287, 4.149, -16.511], [1.396, 5.247, -15.936], [-2.37, 5.242, -15.906], [3.3, 2.014, -15.492], [-0.481, 2.014, -15.482], [5.186, 0.872, -15.353], [1.413, 0.876, -15.346], [3.286, 6.124, -14.102], [-0.462, 6.143, -14.062], [1.382, 3.336, -13.907], [5.19, 3.317, -13.894], [3.234, 4.177, -13.418], [-0.458, 4.198, -13.346], [5.024, -0.055, -11.952], [3.777, 2.184, -11.925], [-2.498, 4.384, -11.891], [-1.274, 2.188, -11.931], [1.25, 2.211, -11.95], [2.509, 0.006, -11.937], [-0.008, 0.004, -11.941], [3.762, 2.195, -10.51], [5.026, -0.036, -10.523], [2.508, 4.37, -10.545], [6.297, 2.195, -10.51], [2.519, -0.01, -10.498], [-0.004, 4.375, -10.518], [5.033, 4.372, -10.474], [1.253, 2.209, -10.508], [-0.008, -0.011, -10.5], [1.254, 5.054, -10.052], [2.507, 2.954, -10.048], [-0.003, 2.954, -10.048], [-1.238, 5.075, -10.027], [3.74, 5.072, -10.038], [3.777, 0.728, -10.045], [6.281, 0.725, -10.053], [5.03, 2.912, -10.026], [1.255, 0.736, -10.053], [1.254, 5.1, -8.473], [-0.004, 2.902, -8.475], [3.771, 0.725, -8.478], [3.78, 5.099, -8.468], [2.513, 2.904, -8.476], [5.031, 2.91, -8.47], [-1.268, 5.1, -8.464], [1.255, 0.729, -8.478], [6.291, 0.725, -8.483], [-2.521, 5.821, -7.95], [2.514, 5.816, -7.962], [1.254, 3.639, -7.971], [3.77, 3.641, -7.967], [5.031, 1.452, -7.974], [-0.004, 5.817, -7.957], [-0.004, 1.452, -7.966], [-1.261, 3.64, -7.966], [2.513, 1.454, -7.965], [-2.521, 5.823, -6.41], [-0.002, 5.818, -6.417], [2.514, 1.449, -6.421], [1.255, 3.636, -6.427], [5.032, 1.453, -6.427], [2.518, 5.816, -6.419], [3.776, 3.637, -6.424], [-1.261, 3.634, -6.423], [0.0, 1.451, -6.421], [-1.259, 6.542, -5.9], [3.772, 2.182, -5.913], [1.258, 2.184, -5.91], [-3.782, 6.543, -5.898], [-2.519, 4.364, -5.909], [5.035, 0.002, -5.907], [-0.002, 4.362, -5.909], [2.515, 4.36, -5.909], [-1.261, 2.179, -5.912], [3.776, 2.179, -4.37], [2.518, 0.001, -4.363], [1.259, 2.179, -4.369], [6.293, 2.181, -4.369], [5.036, 4.359, -4.368], [7.553, 0.001, -4.361], [-0.003, 4.36, -4.367], [5.035, 0.001, -4.366], [2.518, 4.36, -4.366], [5.034, 2.906, -3.854], [3.778, 5.087, -3.853], [6.293, 0.728, -3.853], [-0.0, 2.906, -3.855], [-1.26, 5.089, -3.853], [1.259, 0.727, -3.851], [2.518, 2.906, -3.855], [1.257, 5.087, -3.855], [3.776, 0.727, -3.853], [5.036, 2.907, -2.313], [3.777, 5.088, -2.313], [6.294, 0.727, -2.313], [0.0, 2.907, -2.313], [-1.259, 5.088, -2.313], [1.259, 0.727, -2.313], [2.518, 2.907, -2.313], [1.259, 5.088, -2.313], [3.777, 0.727, -2.313], [-1.259, 3.634, -1.799], [-2.518, 5.814, -1.799], [0.0, 1.454, -1.799], [1.259, 3.634, -1.799], [0.0, 5.814, -1.799], [2.518, 1.454, -1.799], [3.777, 3.634, -1.799], [2.518, 5.814, -1.799], [5.036, 1.454, -1.799], [-1.259, 3.634, -0.257], [-2.518, 5.814, -0.257], [0.0, 1.454, -0.257], [1.259, 3.634, -0.257], [0.0, 5.814, -0.257], [2.518, 1.454, -0.257], [3.777, 3.634, -0.257], [2.518, 5.814, -0.257], [5.036, 1.454, -0.257], [0.0, 4.361, 0.257], [-1.259, 6.541, 0.257], [1.259, 2.18, 0.257], [2.518, 4.361, 0.257], [1.259, 6.541, 0.257], [3.777, 2.18, 0.257], [5.036, 4.361, 0.257], [0.0, 0.0, 0.257], [-1.259, 2.18, 0.257], [0.0, 4.361, 1.799], [-1.259, 6.541, 1.799], [1.259, 2.18, 1.799], [2.518, 4.361, 1.799], [1.259, 6.541, 1.799], [3.777, 2.18, 1.799], [5.036, 4.361, 1.799], [0.0, 0.0, 1.799], [-1.259, 2.18, 1.799], [1.259, 5.088, 2.313], [3.777, 0.727, 2.313], [2.518, 2.907, 2.313], [3.777, 5.088, 2.313], [6.294, 0.727, 2.313], [5.036, 2.907, 2.313], [-1.259, 5.088, 2.313], [1.259, 0.727, 2.313], [0.0, 2.907, 2.313], [1.26, 5.088, 3.856], [3.777, 0.728, 3.855], [2.518, 2.908, 3.853], [3.776, 5.086, 3.857], [6.294, 0.729, 3.855], [5.037, 2.907, 3.85], [-1.257, 5.088, 3.854], [1.261, 0.728, 3.854], [0.002, 2.904, 3.849], [5.035, 1.457, 4.369], [2.518, 1.456, 4.374], [-2.516, 5.816, 4.37], [3.778, 3.629, 4.366], [0.002, 1.455, 4.368], [2.517, 5.817, 4.37], [-1.256, 3.63, 4.361], [0.0, 5.816, 4.372], [1.256, 3.631, 4.366], [5.041, 1.454, 5.913], [-2.517, 5.81, 5.913], [-0.004, 1.453, 5.911], [2.518, 1.459, 5.92], [2.517, 5.815, 5.914], [0.005, 5.812, 5.916], [-1.255, 3.633, 5.902], [1.261, 3.639, 5.909], [3.774, 3.636, 5.908], [-0.003, 4.357, 6.423], [5.036, 0.007, 6.428], [2.517, 4.358, 6.426], [1.254, 2.186, 6.423], [-1.256, 6.543, 6.419], [3.781, 2.183, 6.425], [5.04, 4.351, 6.412], [6.295, 2.181, 6.43], [3.778, 6.546, 6.421], [-1.26, 6.543, 7.982], [3.778, 2.188, 7.996], [1.264, 2.188, 7.992], [1.266, 6.5, 8.006], [0.033, 4.381, 7.993], [-1.256, 2.174, 7.997], [5.011, 4.379, 7.973], [2.518, 4.394, 8.008], [3.778, 6.504, 7.992], [3.789, 0.72, 8.449], [-1.262, 5.081, 8.424], [1.248, 0.724, 8.452], [2.519, 2.94, 8.456], [6.301, 0.702, 8.468], [1.267, 5.085, 8.512], [5.041, 2.922, 8.454], [0.001, 2.921, 8.458], [3.778, 5.084, 8.46], [3.777, 0.724, 9.89], [2.528, 2.935, 9.9], [-1.314, 5.117, 9.841], [1.262, 0.731, 9.891], [6.313, 0.688, 9.9], [5.038, 2.916, 9.878], [-0.001, 2.897, 9.87], [0.462, 4.868, 11.37], [4.136, 4.89, 11.271], [-1.498, 4.017, 11.838], [2.306, 4.027, 11.86], [0.371, 0.302, 11.98], [4.184, 0.278, 12.043], [2.274, 1.568, 13.276], [6.056, 1.564, 13.29], [4.169, 2.707, 13.418], [0.386, 2.704, 13.425], [-1.517, 5.937, 13.837], [2.274, 5.941, 13.875], [0.37, 4.839, 14.443], [4.154, 4.831, 14.429], [2.271, 3.24, 15.332], [-1.501, 3.238, 15.337], [0.385, 0.74, 15.411], [4.152, 0.743, 15.409], [-1.501, 5.692, 16.342], [2.276, 5.695, 16.351], [0.386, 4.552, 16.792], [4.163, 4.55, 16.786], [2.271, 1.259, 17.327], [6.047, 1.258, 17.329], [0.383, 2.417, 17.748], [4.161, 2.419, 17.745], [2.265, 4.028, 18.671], [-1.51, 4.027, 18.67], [-3.4, 6.461, 18.791], [0.375, 6.463, 18.792], [2.254, 1.52, 19.712], [6.031, 1.519, 19.712], [0.368, 2.682, 20.123], [4.144, 2.684, 20.121], [-1.523, 5.952, 20.705], [2.254, 5.952, 20.705], [0.365, 4.79, 21.118], [4.142, 4.789, 21.119], [2.259, 3.183, 22.037], [-1.515, 3.184, 22.036], [0.369, 0.752, 22.158], [4.146, 0.753, 22.157], [-1.517, 5.678, 23.079], [2.262, 5.677, 23.08], [0.372, 4.52, 23.502], [4.148, 4.518, 23.5], [2.261, 1.267, 24.044], [6.037, 1.267, 24.038], [0.374, 2.41, 24.48], [4.151, 2.413, 24.477], [2.246, 3.992, 25.418], [-1.518, 3.996, 25.42], [-3.413, 6.494, 25.493], [0.368, 6.497, 25.496]]}}], "notes_on_the_results": {"notes": ["in cells 1 and 2 some or most of the terminating atoms have left the carbon, so the face is no longer as it's named", "the relaxation of cell 1 stopped before it had settled, so those values aren't a fully relaxed interface's", "at electron barriers under 0.36 eV the Fermi level is inside r²SCAN's own conduction band, whose electrons may hold the barrier up", "the search could add or remove atoms at the chemical potentials given, as if from a reservoir, and the interface energy includes what that gained; had the two crystals been their only source, with pure elements left over, the same cells would give −4.40 J/m², or less if those elements reacted in turn"]}, "run_times": ["structure search with the learned potential PET-MAD, 2 runs (232 to 262 atoms): 1,786 to 1,843 s each on 16 vCPUs (AMD EPYC).", "r²SCAN relaxation in our DFT code, 2 runs (232 to 262 atoms): 490 to 951 s each on 16 vCPUs (AMD EPYC).", "r²SCAN single point in our DFT code, 2 runs (232 to 262 atoms): 973 to 2,294 s each on 16 vCPUs (AMD EPYC)."]}